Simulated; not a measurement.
{"formula": "HgZnTe2", "space_group": "R3m", "property": "refractive index and optical absorption", "method": {"name": "r²SCAN+rVV10 by independent particles, moved to HSE06's gap, without excitons, local fields, phonons or spin–orbit coupling", "program": "dft", "known_error": "In our tests on 54 crystals with direct gaps over 1.2 eV, it missed the refractive index measured below the gap by 3% on average, while Abbe numbers were about a quarter too high, and absorption near the edge was often only half the measured."}, "notes": ["The remaining notes are on the crystal's structure and ground state.", "The ground state's two gaps alone don't show whether spin–orbit coupling has inverted the bands.", "With spin–orbit coupling a gap in r²SCAN+rVV10 is usually too narrow, unless the bands are inverted, so it needn't be nearer the real one than the gap without."], "caution": "Some of these results are doubtful; see the notes after them.", "structure": {"cell": {"a": 4.449, "c": 21.911}, "sites": [["Hg", "3a", 0, 0, 0], ["Zn", "3a", 0, 0, 0.4967], ["Te", "3a", 0, 0, 0.1277], ["Te", "3a", 0, 0, 0.6167]], "relaxed_in": "r²SCAN+rVV10", "starting_structure": "a calculated one from the Alexandria database"}, "values": {"refractive_index_at_long_wavelengths": 3.09, "electronic_permittivity": 9.58, "refractive_index_at_589_nm": 3.47, "refractive_index_at_589_nm_by_polarisation": {"across c": 3.42, "along c": 3.56}, "birefringence_at_long_wavelengths": 0.026, "birefringence_at_589_nm": 0.142, "abbe_number": null, "onset_of_direct_absorption_at_1_per_μm_eV": 0.9, "onset_above_band_gap_eV": 0.05, "onset_of_direct_absorption_at_10_per_μm_eV": 2.23, "direct_absorption_at_589_nm_per_μm": 8.4, "efficiency_of_an_ideal_solar_cell_0.5_μm_thick_by_direct_absorption_percent": 25.9}, "ground_state": {"method": "r²SCAN+rVV10", "program": "dft", "energy_above_hull_meV_per_atom": 22, "magnetic_order": "none"}, "notes_on_the_results": {"notes": ["Every transition is moved up by 0.45 eV, which makes the least direct gap 0.85 eV, as in HSE06. That is also its band gap.", "The transition across r²SCAN+rVV10's least direct gap, at Γ, is allowed: its Kane energy 2|p|²/m is 7.50 eV, as a mean over polarisations (11 across c and 0.00 along c). That is summed over the 2 transitions within about 0.03 eV of the lowest.", "Some polarisation reaches 1 per μm at 0.88 eV, and at 1.17 eV all of them do, a spread of 0.29 eV. By axis, it is first reached at 0.88 eV across c and 1.17 eV along c.", "Up to 8 eV, the mean ε₂, smoothed by 0.1 eV, has peaks of 10 at 2.9 eV, 13 at 5.2 eV and 9.7 at 6.6 eV.", "Light of 589 nm lies above the direct gap, so the index there is the real part of a complex one, which we haven't tested and which can change fast with the wavelength. The mean index rises by 0.5512 from 656 to 486 nm, for an Abbe number of 4.5, which doesn't count, since the crystal absorbs at or near those wavelengths.", "Sunlight (AM1.5G) offers 52.3 mA/cm² above the band gap of 0.85 eV, of which a film 500 nm thick on a mirror, with no reflection at its front, absorbs 49.7. With only the radiative loss of a perfect absorber with that gap, a film's efficiency would be 25.9%. That is as uncertain as the absorption near the edge.", "The shift exceeds the gap that it corrects, so the strength of the absorption near the edge is uncertain. If p, d or f levels of Hg and Te form a band edge, spin–orbit coupling mixes them, which can shrink the spread between polarisations.", "Spin–orbit coupling, which is left out, narrows the least direct gap by 0.31 eV, and may move the onsets by as much. The absorption at 589 nm could then be much stronger. A solar cell's efficiency could be far from this one.", "The onsets share the error of HSE06's gap. In our tests on 27 semiconductors to which it gave under 1 eV, HSE06 missed the measured gap by 0.2 eV on average.", "The remaining notes are on the crystal's structure and ground state.", "Another structure of this formula, one built by analogy in space group I-42d, lies 19 meV per atom below the crystal.", "In r²SCAN+rVV10, a gap as narrow as this crystal's is often half the real one, or less."]}, "run_times": {"this_property": ["HSE06 single point with band energies (4 atoms, 108 k-points, bands at 1 k-point): 11 s on 16 vCPUs (AMD EPYC).", "r²SCAN+rVV10 single point with independent-particle optics (4 atoms, 256 k-points, 55 bands, k·p interpolation between the k-points): 30 s on 4 vCPUs (AMD EPYC).", "r²SCAN+rVV10 single point with independent-particle optics (4 atoms, 256 k-points, 1 k-point for the optics, 7 empty bands): 21 s on 4 vCPUs (AMD EPYC).", "Together these used 6.3 vCPU-minutes."]}}